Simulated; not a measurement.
{"formula": "Na2Sb4O7", "space_group": "C2/c", "property": "point defect", "of": {"defect": "Sn on Sb's site", "site": ["Sb", "8f", 0.1421, 0.2453, 0.682]}, "method": {"name": "HSE06 supercell at one k-point, with the atoms held where r²SCAN left them after a search in PBEsol, and corrected for its size", "program": "VASP 6.6.1, with our DFT code for the band gap and the permittivities, and pydefect 0.10.1 for the correction"}, "notes": ["Charges from +1 to −1 were calculated, in a supercell of 52 atoms whose images lie 10.2 Å apart. There, at one mean-value k-point, away from Γ, VASP relaxed nine defect structures with PBEsol, and then, with r²SCAN, the best at each charge that the defect held. A relaxation stops, often at its first step in the second functional, once it is predicted to gain under 4 meV more in the first or 8 meV in the second, and that gain is counted. One that runs out of steps may have up to 50 meV left. The size correction (after Kumagai and Oba) uses a static permittivity of 9 to 22 by axis. Of two sites it is on the one that is lowest at a charge of −1, by 0.02 eV in PBEsol. Its other charges were started only there, and on another site its levels may differ.", "VASP then ran HSE06 on three of the defect's structures and on the perfect cell, with the atoms held. Those are the states that were stable in r²SCAN or might become so, and the hybrid hasn't tested any other charge. The valence-band top is the perfect cell's highest level, moved by r²SCAN's step from its k-point to the true top, and the gap of 4.0 eV is HSE06's by our DFT code. These values leave out spin–orbit coupling, which hardly changes the ground state's gap.", "Only the nearest neighbours are listed, so longer bonds may be left out.", "The remaining notes are on the crystal's structure and ground state.", "The gap in r²SCAN is typically 20 to 30% too narrow, by our tests."], "caution": "Some of these results are doubtful; see the notes after them.", "values": {"host_band_gap_eV": 4.04, "stable_charges": [1, 0, -1], "transition_levels": [{"charges": "+1/0", "above_valence_band_eV": 1.15, "below_conduction_band_eV": 2.89}, {"charges": "0/-1", "above_valence_band_eV": 1.44, "below_conduction_band_eV": 2.6}]}, "structure": {"cell": {"a": 11.259, "b": 16.712, "c": 5.688, "beta": 117}, "sites": [["Na", "8f", 0.0801, 0.0931, 0.0731], ["Sb", "8f", 0.1421, 0.2453, 0.682], ["Sb", "8f", 0.214, 0.4318, 0.2758], ["O", "4e", 0, 0.8044, 0.25], ["O", "8f", 0.1357, 0.1357, 0.4932], ["O", "8f", 0.2067, 0.3158, 0.0422], ["O", "8f", 0.1935, 0.0131, 0.8996]], "relaxed_in": "r²SCAN", "starting_structure": "a measured one from the Crystallography Open Database"}, "ground_state": {"method": "r²SCAN", "program": "our DFT code", "energy_above_hull_meV_per_atom": 0, "magnetic_order": "none"}, "notes_on_the_results": {"notes": ["As the Fermi level rises through the gap, the defect's charge goes from +1 to 0, then −1. (+1/0) lies 1.15 eV above the valence-band top and 2.89 eV below the conduction-band bottom. (0/−1) lies 1.44 eV above the valence-band top and 2.60 eV below the conduction-band bottom.", "Counting from the valence-band top, the study from r²SCAN's energies, in the same gap, has (+1/0) at 1.04 eV; (0/−1) at 1.41 eV.", "At a charge of −1, it has 4 O at 2.09 to 2.31 Å, where Sb had 4 O at 1.99 to 2.18 Å. At a charge of 0, with one unpaired electron and 47% of the atoms' spin on one Sn, it has 4 O at 2.01 to 2.13 Å, where Sb had 4 O at 1.99 to 2.18 Å. At a charge of +1, it has 4 O at 1.97 Å, where Sb had 4 O at 1.99 to 2.18 Å, and lies 0.7 Å off the site.", "HSE06 often makes so wide a gap too narrow, by a few tenths of an eV or, in the widest, by over 2 eV, so levels may lie further from one edge or both than is given, and one just inside the true gap may be missed."], "on_the_method": {"known_error": "Twenty donors' levels were 0.13 eV from measured ones on average, but the eight deeper than 0.1 eV were 0.3 off and the worst 1.2."}}, "run_times": {"this_property": ["Our DFT code, r²SCAN single point (26 atoms, 24 k-points): 17 s on 4 vCPUs (Intel Xeon).", "Our DFT code, HSE06 single point with band energies (26 atoms, 18 k-points, bands at 3 k-points): 2.5 min on 16 vCPUs (Intel Xeon).", "Our DFT code, r²SCAN single point with band energies (26 atoms, 45 k-points, bands at 4 k-points): 13 s on 16 vCPUs (Intel Xeon).", "Our DFT code, r²SCAN DFPT Γ-point phonons, permittivity and Born charges with their ground state (26 atoms, 24 k-points, further k-points of its own for the field's response): 2.4 min on 16 vCPUs (Intel Xeon).", "pydefect, finite-size charge corrections, 10 runs: 2 s each on 4 vCPUs, summing to 20 s.", "Its runs, timed or not, include those on the perfect crystal, and the semilocal search for the defect's structures."]}}